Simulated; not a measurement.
{"formula": "Na3GaBr4", "space_group": "Cmmm", "property": "spin–orbit splittings at the band edges", "method": {"name": "r²SCAN with spin–orbit coupling", "program": "dft", "known_error": "In our tests on 11 semiconductors with no atom heavier than tellurium, r²SCAN's split-off energies were typically 5% under the measured ones (in Carrier and Wei, arXiv:cond-mat/0403409), while its gaps are usually too narrow, and its spin splittings have had only one test against measurement (Sakano et al., arXiv:1205.3005)."}, "notes": ["The bands, and so the gap, were made self-consistent with spin–orbit coupling, with no atom moved.", "The crystal has an inversion, which with time reversal keeps every level twofold, so no band's spins are split.", "Coordinates of k are in the reciprocal axes of the conventional cell.", "The remaining notes are on the crystal's structure and ground state.", "The gap of a halide in r²SCAN+rVV10 is typically 25 to 35% too narrow, by our tests."], "structure": {"cell": {"a": 8.517, "b": 12.001, "c": 4.222}, "sites": [["Na", "2a", 0, 0, 0], ["Na", "4f", 0.25, 0.25, 0.5], ["Ga", "2b", 0.5, 0, 0], ["Br", "4h", 0.2378, 0, 0.5], ["Br", "4i", 0, 0.2443, 0]], "relaxed_in": "r²SCAN+rVV10", "starting_structure": "a calculated one from the Alexandria database"}, "values": {"r²SCAN_gap_without_the_coupling_eV": 3.54, "r²SCAN_gap_with_the_coupling_eV": 3.53, "valence_top_at": "near k = (0.63, 0, 0.06)", "conduction_bottom_at": "zone-boundary point k = (0, 1, 0.5)", "valence_spin_splitting_meV": 0, "valence_spin_splitting_coefficient_α_eV_Å": 0, "conduction_spin_splitting_meV": 0, "conduction_spin_splitting_coefficient_α_eV_Å": 0}, "ground_state": {"method": "r²SCAN+rVV10", "program": "dft", "energy_above_hull_meV_per_atom": 65, "magnetic_order": "none"}, "notes_on_the_results": {"notes": ["Without the coupling, neither edge is a threefold level that lies clear of the other bands, so no split-off energy is given."]}, "run_times": {"this_property": ["r²SCAN single point, 2 runs (8 atoms): 7 s (54 k-points) and 13 s (180 k-points) on 4 vCPUs (Intel Xeon).", "r²SCAN single point with band energies, 3 runs (8 atoms, 54 k-points): from 8 s (bands at 41 k-points) to 11 s (bands at 74 k-points) on 4 vCPUs (Intel Xeon), summing to 27 s.", "r²SCAN+SOC single point with band energies (8 atoms, 54 k-points, with a search for the band edges over many further k-points): 7 s on 16 vCPUs (Intel Xeon).", "Together these used 5.0 vCPU-minutes."]}}